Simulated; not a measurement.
{"material": "amorphous Zr₃₈La₂₉Hf₁₉Nb₁₄ oxide", "family": "optical oxide films and glasses", "design": {"base": "Zr", "second": "Nb", "second_percent": 14, "third": "Hf", "third_percent": 19, "fourth": "La", "fourth_percent": 29}, "nominal_atomic_percent": {"Hf": 6.5, "La": 9.91, "Nb": 4.79, "O": 65.81, "Zr": 12.99}, "method": "One cell of this glass, which learned potentials quenched from the melt and DFT then relaxed. One cell's values scatter about the glass's. Springs kept the hot anions from pairing. So fast a quench leaves more disorder than a real glass has, and the composition may really crystallise or unmix. VASP then calculated the cells in r²SCAN+rVV10 at one k-point, without spin. A cell counts as relaxed if no force is over 0.15 eV/Å. A learned potential proposes how the ions follow a strain or a field, and directions in which it slides are pinned. That can leave one cell's modulus a fifth too high. The moduli are Voigt's averages, an upper bound. Neighbours are counted within 1.32 times the cation's usual distance to its three nearest anions, and their means are over the cations. The mean bond length averages each kind of bond's median. The formation energy is from the elements' crystals and molecules, whose runs had their own cutoff and k-meshes, with no correction. The electrons' responses are plain r²SCAN's. The spectrum is of independent electrons on a finer mesh, with the empty bands raised by HSE06's shift. Tauc's line is fitted where α is 30,000 to 200,000 per cm, and no gap is given where it ends well below the cells' lowest transitions. The index is at 633 nm, from ε∞ in a finite field, with that spectrum's dispersion.", "check_against_measurements": {"summary": "Against measurements on dense films and bulk glasses of oxides and oxynitrides, this method's mean error, and its root-mean-square error in a change, were: density 1% low and 5% (45 cases); Young's modulus 18% low and 21% (29 cases); index 1% high and 3% (34 cases); dielectric constant κ 3% low and 37% (76 cases); Tauc gap 13% low and 23% (31 cases, and 1 with no value). Over amorphous materials of all sorts, they were 1% high and 2% for 50 bond lengths, and 1% high and 13% for 53 coordination numbers. No formation energy or thermal conductivity was compared.", "properties": {"density": {"bar": "met", "least_change_taken_as_resolved": "12%"}, "Young's modulus": {"bar": "missed, with an error in a change of 21% (23% among films), against a bar of 11% and 64% for predicting no change", "least_change_taken_as_resolved": "26%"}, "refractive index": {"bar": "missed, with an error in a change of 4.1% among films, against a bar of 3.5% and 19% for predicting no change", "least_change_taken_as_resolved": "7%"}, "dielectric constant κ": {"bar": "missed, with an error in a change of 37% (45% among films), against a bar of 15% and 90% for predicting no change", "least_change_taken_as_resolved": "57%"}, "Tauc gap": {"bar": "missed, with an error in a change of 23%, against a bar of 9% and 39% for predicting no change", "least_change_taken_as_resolved": "26%"}, "mean bond length": {"bar": "missed, with an error in a change of 2.7% among films, against a bar of 2% and 22% for predicting no change", "least_change_taken_as_resolved": "4%"}, "mean coordination number": {"bar": "missed, with an error in a change of 13% (15% among films), against a bar of 10% and 69% for predicting no change", "least_change_taken_as_resolved": "17%"}}}, "known_limit": "In the comparison with measurements, five of nine films with much La or Zr had a calculated κ of 1.6 to 1.8 times the measured one, though two of LaLuO₃ had a third too little. So a rise in κ that comes from adding either may not be real.", "atoms_in_the_cell": {"Hf": 6, "La": 11, "Nb": 5, "O": 67, "Zr": 13}, "density_g_per_cm3": 6.461, "youngs_modulus_gpa": 85.53, "mean_coordination": 6.571, "mean_bond_length_angstrom": 2.236, "formation_energy_ev_per_atom": -3.615, "bulk_modulus_gpa": 97.311, "shear_modulus_gpa": 31.596, "failures": [], "structure_from_the_learned_potential": {"cubic_cell_side_angstrom": 11.123, "positions_angstrom": {"Hf": [[1.329, 5.861, 5.117], [9.519, 8.357, 7.066], [7.941, 4.073, 9.485], [7.52, 1.958, 3.993], [7.376, 9.393, 4.63], [0.118, 1.953, 4.771]], "La": [[4.201, 0.409, 4.906], [5.15, 6.537, 10.895], [0.962, 9.39, 4.977], [0.859, 7.149, 1.411], [10.215, 3.98, 2.08], [1.083, 2.958, 7.625], [4.47, 7.707, 3.604], [6.493, 9.623, 8.783], [5.128, 2.09, 8.318], [5.518, 2.336, 1.088], [10.164, 10.326, 1.877]], "Nb": [[8.957, 4.423, 6.238], [3.719, 5.98, 7.662], [2.908, 9.655, 8.031], [3.386, 9.374, 0.706], [6.755, 10.34, 1.154]], "O": [[9.627, 7.552, 8.944], [8.503, 2.017, 8.76], [5.071, 9.499, 1.777], [1.464, 9.369, 0.824], [7.839, 0.216, 5.115], [1.006, 7.359, 10.002], [1.128, 4.506, 9.438], [6.701, 4.874, 5.235], [5.542, 6.883, 8.319], [11.041, 7.183, 5.762], [9.479, 2.148, 3.506], [1.954, 1.905, 5.63], [0.4, 1.051, 1.174], [6.498, 0.767, 2.625], [2.318, 7.451, 4.449], [8.884, 10.154, 8.048], [7.878, 9.499, 2.649], [2.612, 10.33, 6.356], [1.096, 2.889, 3.11], [8.979, 4.939, 4.315], [9.779, 4.525, 8.183], [2.875, 2.252, 9.351], [6.202, 3.209, 10.002], [7.345, 4.712, 7.637], [10.866, 3.945, 5.789], [9.962, 8.436, 0.378], [2.412, 2.471, 0.795], [1.984, 5.473, 7.056], [7.152, 3.48, 2.587], [3.705, 5.347, 9.447], [10.116, 5.738, 0.098], [5.652, 2.33, 5.061], [4.079, 8.792, 10.222], [3.162, 0.186, 0.75], [0.405, 0.239, 3.726], [6.499, 6.689, 1.631], [0.203, 5.739, 3.452], [10.512, 1.198, 6.507], [6.605, 0.534, 7.599], [4.678, 6.318, 5.911], [3.754, 2.206, 2.982], [1.596, 4.889, 1.161], [5.396, 9.528, 4.788], [0.227, 9.12, 7.583], [5.913, 0.237, 10.94], [2.779, 4.548, 4.511], [9.367, 9.004, 5.125], [1.786, 10.315, 9.393], [7.503, 5.835, 10.35], [3.097, 7.837, 7.693], [8.772, 6.459, 6.35], [7.138, 8.806, 11.051], [10.668, 10.827, 10.462], [8.409, 0.272, 0.647], [8.903, 6.269, 2.294], [2.848, 10.487, 3.416], [9.031, 3.206, 0.001], [0.174, 2.003, 9.589], [4.915, 5.166, 3.307], [10.832, 8.348, 3.114], [4.21, 4.387, 0.835], [3.335, 7.54, 1.482], [7.204, 7.297, 4.349], [4.301, 4.058, 7.148], [4.398, 10.669, 8.285], [7.286, 8.52, 6.783], [8.261, 2.71, 5.931]], "Zr": [[11.062, 9.043, 9.662], [10.834, 5.881, 9.425], [2.867, 4.022, 2.532], [8.568, 0.776, 7.041], [8.409, 7.124, 0.52], [9.65, 7.015, 4.166], [2.619, 3.979, 10.621], [7.055, 5.448, 3.19], [1.513, 0.89, 10.584], [9.483, 1.409, 10.373], [6.667, 6.522, 6.635], [4.787, 4.161, 5.151], [2.042, 1.01, 2.455]]}}, "structure_relaxed_by_dft": {"cubic_cell_side_angstrom": 11.1, "positions_angstrom": {"Hf": [[1.309, 5.819, 5.121], [9.516, 8.331, 7.05], [7.925, 4.065, 9.478], [7.491, 1.942, 3.978], [7.37, 9.366, 4.614], [0.111, 1.959, 4.757]], "La": [[4.18, 0.39, 5.011], [5.145, 6.532, 10.857], [0.955, 9.35, 4.952], [0.842, 7.138, 1.409], [10.207, 3.95, 2.061], [1.109, 2.943, 7.601], [4.448, 7.705, 3.574], [6.452, 9.595, 8.754], [5.138, 2.062, 8.323], [5.475, 2.327, 1.081], [10.153, 10.33, 1.877]], "Nb": [[8.915, 4.406, 6.23], [3.715, 5.962, 7.637], [2.87, 9.61, 8.04], [3.363, 9.357, 0.667], [6.734, 10.323, 1.137]], "O": [[9.596, 7.53, 8.92], [8.441, 2.019, 8.726], [5.045, 9.478, 1.736], [1.444, 9.382, 0.85], [7.855, 0.202, 5.079], [1.002, 7.368, 9.973], [1.134, 4.492, 9.426], [6.705, 4.84, 5.239], [5.539, 6.871, 8.297], [11.023, 7.168, 5.766], [9.462, 2.132, 3.498], [1.972, 1.873, 5.607], [0.416, 1.111, 1.194], [6.496, 0.748, 2.589], [2.301, 7.409, 4.406], [8.897, 10.146, 8.072], [7.853, 9.458, 2.624], [2.559, 10.276, 6.362], [1.106, 2.901, 3.135], [8.957, 4.908, 4.29], [9.76, 4.506, 8.156], [2.877, 2.238, 9.365], [6.175, 3.231, 9.996], [7.338, 4.713, 7.622], [10.861, 3.964, 5.765], [9.934, 8.442, 0.37], [2.475, 2.475, 0.839], [1.961, 5.468, 7.066], [7.121, 3.458, 2.578], [3.691, 5.34, 9.428], [10.105, 5.743, 0.093], [5.669, 2.297, 5.074], [4.063, 8.804, 10.136], [3.165, 0.189, 0.784], [0.41, 0.243, 3.721], [6.479, 6.675, 1.629], [0.191, 5.726, 3.444], [10.505, 1.238, 6.519], [6.586, 0.51, 7.527], [4.673, 6.276, 5.898], [3.769, 2.235, 3.035], [1.579, 4.865, 1.155], [5.392, 9.501, 4.781], [0.245, 9.108, 7.573], [5.884, 0.248, 10.888], [2.768, 4.53, 4.535], [9.351, 8.978, 5.11], [1.786, 10.295, 9.42], [7.49, 5.831, 10.325], [3.089, 7.8, 7.671], [8.772, 6.441, 6.316], [7.109, 8.789, 10.997], [10.669, 10.828, 10.478], [8.382, 0.257, 0.618], [8.877, 6.251, 2.288], [2.874, 10.48, 3.452], [9.019, 3.195, 11.083], [0.169, 2.0, 9.556], [4.896, 5.159, 3.316], [10.782, 8.337, 3.096], [4.213, 4.42, 0.847], [3.319, 7.53, 1.429], [7.17, 7.272, 4.349], [4.262, 4.01, 7.128], [4.357, 10.675, 8.195], [7.295, 8.511, 6.767], [8.25, 2.686, 5.909]], "Zr": [[11.012, 9.043, 9.654], [10.827, 5.865, 9.391], [2.883, 4.039, 2.541], [8.561, 0.769, 7.016], [8.381, 7.123, 0.515], [9.633, 6.982, 4.152], [2.625, 3.987, 10.615], [7.041, 5.426, 3.182], [1.52, 0.912, 10.576], [9.456, 1.394, 10.326], [6.658, 6.518, 6.609], [4.772, 4.121, 5.141], [2.069, 1.026, 2.483]]}}, "run_times": ["melt and quench on the learned potential PET-MAD-S 1.6 (with VASP's single points, to correct its pressure), 6 runs (97 to 103 atoms): 4,197 to 6,895 s each on 4 vCPUs (AMD EPYC, Intel Xeon).", "r²SCAN+rVV10 relaxation in VASP, 6 runs (97 to 103 atoms): 383 to 1,221 s each on 16 vCPUs (AMD EPYC, Intel Xeon).", "r²SCAN response to a field in VASP, 4 runs (97 to 103 atoms): 2,006 to 5,385 s each on 16 vCPUs (AMD EPYC, Intel Xeon).", "r²SCAN+rVV10 force constants in VASP, 4 runs (97 to 103 atoms): 628 to 1,147 s each on 16 vCPUs (AMD EPYC, Intel Xeon).", "r²SCAN+rVV10 elastic constants in VASP, 6 runs (97 to 103 atoms): 1,454 to 3,509 s each on 16 vCPUs (AMD EPYC, Intel Xeon).", "HSE06 levels in VASP, 4 runs (97 to 103 atoms): 402 to 541 s each on 16 vCPUs (AMD EPYC, Intel Xeon).", "r²SCAN optical spectrum in VASP, 4 runs (97 to 103 atoms): 783 to 1,644 s each on 16 vCPUs (AMD EPYC, Intel Xeon).", "r²SCAN response to a field in VASP (again, by damped steps, as the Born charges had missed their sum rule) (103 atoms): 3,562 s on 16 vCPUs (Intel Xeon)."]}